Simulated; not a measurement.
{"formula": "CuMo2SbO8", "space_group": "C2/c", "property": "spin–orbit splittings at the band edges", "method": {"name": "r²SCAN with spin–orbit coupling", "program": "dft", "known_error": "In our tests on 11 semiconductors with no atom heavier than tellurium, r²SCAN's split-off energies were typically 5% under the measured ones (in Carrier and Wei, arXiv:cond-mat/0403409), while its gaps are usually too narrow, and its spin splittings have had only one test against measurement (Sakano et al., arXiv:1205.3005)."}, "notes": ["The bands, and so the gap, were made self-consistent with spin–orbit coupling, with no atom moved.", "The crystal has an inversion, which with time reversal keeps every level twofold, so no band's spins are split.", "Coordinates of k are in the reciprocal axes of the conventional cell.", "The remaining notes are on the crystal's structure and ground state.", "r²SCAN binds monovalent Cu in oxides too weakly against divalent Cu and the metal, by about 0.1 eV for each Cu atom in our test against measurement. So it makes Cu₂O unstable against CuO and Cu, though the real one is stable.", "r²SCAN puts Cu's and Ag's filled d levels too high, so such a compound's gap is typically 0.8 to 1.5 eV too narrow, and can close."], "structure": {"cell": {"a": 21.811, "b": 4.907, "c": 5.561, "beta": 100.56}, "sites": [["Cu", "4c", 0.25, 0.25, 0], ["Mo", "8f", 0.1379, 0.2425, 0.2758], ["Sb", "4e", 0, 0.6915, 0.25], ["O", "8f", 0.0525, 0.4108, 0.1179], ["O", "8f", 0.1049, 0.0365, 0.4834], ["O", "8f", 0.1613, 0.4583, 0.9512], ["O", "8f", 0.2112, 0.0823, 0.2802]], "relaxed_in": "r²SCAN", "starting_structure": "a measured one from the Crystallography Open Database"}, "values": {"r²SCAN_gap_without_the_coupling_eV": 0.76, "r²SCAN_gap_with_the_coupling_eV": 0.74, "valence_top_at": "near k = (0.99, 0.46, 0.01)", "conduction_bottom_at": "near k = (0.08, 0.25, 0)", "valence_spin_splitting_meV": 0, "valence_spin_splitting_coefficient_α_eV_Å": 0, "conduction_spin_splitting_meV": 0, "conduction_spin_splitting_coefficient_α_eV_Å": 0}, "ground_state": {"method": "r²SCAN", "program": "dft", "energy_above_hull_meV_per_atom": 4, "magnetic_order": "none"}, "notes_on_the_results": {"notes": ["Without the coupling, neither edge is a threefold level that lies clear of the other bands, so no split-off energy is given."]}, "run_times": {"this_property": ["r²SCAN+SOC single point with band energies (24 atoms, 48 k-points, with a search for the band edges over many further k-points): 26 s on 16 vCPUs (AMD EPYC)."]}}